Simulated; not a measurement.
{"formula": "Sr3CdIrO6", "space_group": "R-3c", "property": "orbital make-up of the electronic states", "method": {"name": "r²SCAN, with Löwdin's projections of the states", "program": "our DFT code", "known_error": "In our tests on 61 crystals, our DFT code and VASP agreed within 0.05 eV on a centre and 1 point on a share nine times in ten, but another choice of orbitals often changes a share by 10 to 60% of itself, and typically moves a centre by 0.1 eV, or by 0.3 for an early metal's d and 0.7 for a metal's p."}, "notes": ["Our DFT code projects the states on free atoms' orbitals, made orthogonal by Löwdin's method, and our own script averages over energy, so counts and shares are approximate.", "A shell's centre is the mean energy of the middle 80% of its filled states, over all its element's atoms, and its marks are the means around their 10% and 90% points. Its count includes its share of the bonds, so a formally empty shell has one too.", "What a shell has below the lowest energy that is counted, as in the 2s bands of N, O and F, is left out, so its count can be short.", "In our tests against measurement (in arXiv:1505.05245 and arXiv:2007.11150), r²SCAN put the d states of Zn and Cd 1.6 to 3.2 eV too high.", "Energies are from the valence-band top, and states are counted down to −12 eV, or −17 for Cd 4d. A shell may have gaps between its marks, so its centre is a mean and needn't be a level. Weight in a distant band can pull a mark far out, and the centre too.", "The shares of the highest filled and the lowest empty state are means over any states that are degenerate with them. Those within 0.3 eV can differ, since a flatter band nearby can outweigh that state.", "The rest of the states lies in shells that aren't named, such as most elements' outer s, or in no orbital, as between the atoms. Most metals' empty p shells aren't projected on, so their neighbours' counts and shares take in part of that weight.", "The empty d shell of Sr is projected on for the shares, and not for the counts.", "The d shell of Sr is wide enough to take in part of the neighbours' states, so its weight in the filled states can be too high.", "These states are calculated without spin–orbit coupling, which would split Ir 5d, and could mix or swap the make-up of the band edges.", "The remaining notes are on the crystal's structure and ground state.", "The ground state's two gaps alone don't show whether spin–orbit coupling has inverted the bands.", "The magnetic orders were compared without spin–orbit coupling, which is strong on Ir, and can change which is lowest.", "r²SCAN can choose the wrong magnetic order, or give one to a crystal that really has none."], "caution": "The crystal's structure or ground state is in some doubt; see the notes after the results.", "values": {"filled_shells": {"Cd 4d": {"electrons_per_atom": 9.9, "centre_eV": -8.29, "lower_mark_eV": -8.4, "upper_mark_eV": -7.0}, "Ir 5d": {"electrons_per_atom": 6.7, "centre_eV": -3.57, "lower_mark_eV": -6.1, "upper_mark_eV": -0.4}, "O 2p": {"electrons_per_atom": 5.2, "centre_eV": -3.56, "lower_mark_eV": -5.9, "upper_mark_eV": -1.8}}, "shares_within_0.3_eV_of_the_valence_band_top_percent": {"Ir 5d": 54, "O 2p": 39, "Sr 4d": 3, "the rest": 3}, "shares_within_0.3_eV_of_the_conduction_band_bottom_percent": {"Ir 5d": 58, "O 2p": 35, "Sr 4d": 4, "the rest": 3}, "shares_of_the_highest_filled_state_percent": {"Ir 5d": 53, "O 2p": 41, "Sr 4d": 1, "the rest": 4}, "shares_of_the_lowest_empty_state_percent": {"Ir 5d": 59, "O 2p": 30, "Sr 4d": 8, "the rest": 3}, "other_spins_edge_below_the_valence_band_top_eV": 0.17, "other_spins_edge_above_the_conduction_band_bottom_eV": 1.78, "top_and_bottom_have_opposite_spins": false}, "structure": {"cell": {"a": 9.629, "c": 11.688}, "sites": [["Sr", "18e", 0.3625, 0, 0.25], ["Cd", "6a", 0, 0, 0.25], ["Ir", "6b", 0, 0, 0], ["O", "36f", 0.0215, 0.1776, 0.3946]], "relaxed_in": "r²SCAN", "starting_structure": "a calculated one from the Materials Project"}, "ground_state": {"method": "r²SCAN", "program": "our DFT code", "energy_above_hull_meV_per_atom": 0, "magnetic_order": "ferromagnetic", "kind_of_order_is_decided_in_this_method": false}, "notes_on_the_results": {"notes": ["The remaining notes are on the crystal's structure and ground state.", "The magnetic order is undecided, since the lowest states are too close to rank with confidence.", "A distortion to a lower symmetry strains the crystal by up to 0.9% and shifts atoms by up to 0.04 Å, which is averaged out in the structure that is given.", "Without a U, the gap in r²SCAN of a compound with moments on an open d shell can be several times too narrow."]}, "run_times": {"this_property": ["Our DFT code, r²SCAN single point with density of states, 2 runs (22 atoms, 180 k-points, 8×8×8 k-mesh for the density of states, spin-polarised): 2.0 to 2.4 min each on 16 vCPUs (AMD EPYC).", "Of these, the runs added for the analysis of the shells (methods run: r²SCAN) used 38 vCPU-minutes.", "Of these, the runs added for the analysis of the band edges (methods run: r²SCAN) used 33 vCPU-minutes.", "A calculation may also rest on runs that weren't added for it."]}}